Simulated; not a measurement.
{"what": "The passage of one Li atom through graphene with a six-atom hole (one ring) whose 6 rim atoms are replaced by N.", "series": ["Metals through graphene with a six-atom hole (one ring) whose 6 rim atoms are replaced by N (the metal changes)", "Li through openings in graphene (the opening changes)"], "method": "Plane-wave PAW DFT in our DFT code, with a smooth cutoff about 510 eV, Gaussian smearing of 0.05 eV, a dipole correction and a search for lower electronic states at each minimum and top. Structures, and every value that names no other method, are from r²SCAN+rVV10 on a shifted 2×2 k-mesh, at its own lattice constant. The values of HSE06+rVV10, rev-vdW-DF2, RPBE are single points at those structures, and not their own minima or saddles. HSE06's rVV10 has our DFT code's own fitted damping. RPBE has no dispersion. Each value under energies includes the change that r²SCAN+rVV10 gave on a shifted 4×4 k-mesh. The periodic cell is neutral, with one guest, and the sheet free-standing, with no substrate, metal film or field. Energies are static, with no zero-point or thermal terms, and with collinear spin and no spin–orbit coupling.", "search": "The learned potential PET-MAD-S 1.6 proposed the structures: it dropped the atom on up to ten spots of each face (or of one, where they're alike) and put it at 16 random places in the sheet, all within 3.4 Å of the defect's middle. The minima and tops given here were then relaxed in r²SCAN+rVV10, with every atom free and the cell fixed, the tops by a climbing elastic band. The atom was also dropped into the widest channel in r²SCAN+rVV10 itself. The path is the lowest over all those hops, which may be joined through copies by symmetry. Hops that looked far lower than the highest weren't climbed. No path was tried on which the atom stays behind in place of one of the sheet's, so a lower route may exist. The landings and the path were chosen on the coarser k-mesh. In choosing the deepest minimum, one more within 0.15 eV of the lowest was also compared on the finer one.", "lab_check": "The barriers are unchecked, as we found no measured one for a metal's passage through a known opening. Against related measurements, mostly on supported sheets or bulk crystals, r²SCAN+rVV10 missed two of our marks. Taking a top under the free atom's energy plus 0.3 eV as passable, it gave 4 of 5 reported outcomes (3 of them inferred with DFT's help), but not the only one that was blocked, Au at bilayer silica. For K on graphene it gave a binding 46% (0.46 eV) stronger, and a height just over 7% lower, than those on graphite, against marks of 25% and 7%. It met our marks on 6 bond lengths in graphene's holes (1.2% off on average; 4 are EXAFS fits of N-doped carbon powders) and on adatoms' sites and magnetism (5 of 6 right, but not Co's site).", "known_errors": "The search can miss a lower path or minimum. A second one, with other random starts and twice the effort, moved 5 of 58 random cases' barriers by over 0.1 eV: one down by 0.4 eV (53%), and four up by 8 to 14%. Another learned potential led DFT to a barrier over 0.1 eV lower in 2 of 27 (by 4 to 5%), and to such a deeper minimum in 1 of 28 (by 7% of its binding). Cells about twice as large moved 10 barriers by 0.05 eV on average (1.5% of their mean, but 45% of the smallest), and their binding energies by up to 7%, though the cases that depend most on the k-mesh weren't among them. In 4 cases VASP, on the same structures, differed by up to 0.02 eV in the barrier (at most 8%) and up to 0.13 eV in the binding energy (29% of that one).", "definitions": "A minimum counts if the guest has pulled none of the sheet's atoms from its place and lies within 4.2 Å of the defect's axis, or else only where no other was found. A landing is the lowest such one that an atom dropped from that side relaxed into, which can lie within the sheet, or at which the proposed paths stopped at over 0.5 Å from the middle on that side, if the way from there has the same top. A barrier is the path's top over that landing, so it leaves out the energy to get away again afterwards. The binding energy is the free atom's and the empty sheet's, less that of the deepest minimum that counts, which needn't lie on the path. A height is over the sheet's middle plane, as that lies about the atom. The solid metal is bcc Li.", "empty_sheet": {"cell": "C60N6", "unstrained_lattice_constant_A": 2.455, "faces_are_alike": true, "widest_straight_channel_radius_to_the_nuclei_A": 2.84, "buckling_A": 0.01, "cell_moment_muB": {"r²SCAN+rVV10": 0.0, "HSE06+rVV10": 0.0, "rev-vdW-DF2": 0.0, "RPBE": 0.0}, "work_function_of_the_upper_face_eV": 4.77, "about": "This is the lowest form that was found from starts near the plain cut. One whose atoms have hopped to other sites could be lower.", "largest_move_as_the_opening_relaxed_A": 0.07}, "free_atom_moment_muB": {"r²SCAN+rVV10": 1.0, "HSE06+rVV10": 1.0, "rev-vdW-DF2": 1.0, "RPBE": 1.0}, "outcome": "From above the atom relaxes as far as it does from below, so no barrier was found on the way in. What holds it back is the depth of its minimum. In r²SCAN+rVV10 the opening holds the atom 3.3 eV more tightly than the perfect sheet does, so getting away costs more than passing.", "energies": {"barrier_from_above_eV": {"r²SCAN+rVV10": 0.0}, "binding_energy_eV": {"r²SCAN+rVV10": 4.69, "HSE06+rVV10": 4.52, "rev-vdW-DF2": 4.63, "RPBE": 4.31}, "deepest_minimum_over_the_solid_metal_eV": {"r²SCAN+rVV10": -3.07}, "deepest_minimum_over_an_adatom_on_the_perfect_sheet_eV": {"r²SCAN+rVV10": -3.3, "HSE06+rVV10": -3.2, "rev-vdW-DF2": -3.32, "RPBE": -3.28}}, "agreement": {"binding_energy": "The 4 functionals span 0.38 eV (8% of r²SCAN+rVV10's value), and agree on the sign."}, "landing_from_above": {"height_A": -0.0, "nearest_neighbours_A": {"N": [2.13, 2.13]}, "guest_hirshfeld_moment_muB": 0.0, "guest_bader_charge_e": 0.94, "largest_move_of_a_sheet_atom_A": 0.02, "cell_moment_muB": {"r²SCAN+rVV10": 0.0, "HSE06+rVV10": 0.0, "rev-vdW-DF2": 0.0, "RPBE": 0.0}, "work_function_of_the_upper_face_eV": 3.97}, "structures": {"about": "Cartesian positions in Å, from r²SCAN+rVV10, of the guest and of 24 of the sheet's atoms about its way.", "cell": [[14.728, 0.0, 0.0], [-7.364, 12.755, 0.0], [0.0, 0.0, 14.0]], "empty": ["C -1.16 3.50 0.00", "N 0.00 2.84 0.00", "C 2.45 -2.76 0.00", "C 3.66 -3.53 0.00", "N 2.46 -1.42 0.00", "N 2.46 1.42 -0.01", "C 3.62 0.74 -0.01", "C 1.16 3.50 -0.01", "C 2.45 2.76 -0.01", "C 3.62 -0.74 -0.01", "C -3.67 -3.53 0.00", "C -4.89 -1.41 0.00", "C -4.89 1.41 0.00", "C -3.62 0.74 0.01", "C -1.22 -4.94 0.01", "C -2.45 -2.76 0.01", "C -1.16 -3.50 0.01", "C -3.62 -0.74 0.01", "N -2.46 -1.42 0.01", "N -2.46 1.42 0.00", "C -2.45 2.76 0.00", "C 1.22 -4.94 0.00", "N 0.00 -2.84 0.00", "C 1.16 -3.50 0.00"], "landing_from_above": ["Li -0.42 -0.74 0.00", "C -1.16 3.50 0.00", "N 0.00 2.84 0.01", "C 2.44 -2.76 0.00", "C 3.66 -3.53 0.00", "N 2.45 -1.41 0.00", "N 2.45 1.42 0.00", "C 3.61 0.74 0.00", "C 1.17 3.50 0.01", "C 2.45 2.76 0.00", "C 3.61 -0.74 0.00", "C -3.66 -3.53 0.00", "C -4.88 -1.41 0.00", "C -4.89 1.41 -0.01", "C -3.61 0.74 0.00", "C -1.23 -4.94 0.01", "C -2.45 -2.78 0.00", "C -1.18 -3.51 0.00", "C -3.61 -0.74 0.00", "N -2.44 -1.42 0.00", "N -2.45 1.41 0.00", "C -2.44 2.76 0.00", "C 1.22 -4.93 0.00", "N -0.01 -2.82 0.00", "C 1.17 -3.49 0.00"]}, "run_times": ["relaxation with r²SCAN+rVV10 in our DFT code (2 atoms): 4 s on 8 vCPUs (AMD EPYC).", "starting structures, relaxed by the learned potential PET-MAD-S 1.6 (66 atoms): 56 s on 4 vCPUs (AMD EPYC).", "r²SCAN+rVV10 relaxations in our DFT code, with searches for lower electronic states, 8 runs (66 to 67 atoms): 69 to 386 s each on 16 vCPUs (AMD EPYC).", "a search for resting places and paths, by the learned potential PET-MAD-S 1.6 (67 atoms): 116 s on 8 vCPUs (AMD EPYC).", "single points in our DFT code, with searches for lower electronic states, by r²SCAN+rVV10, rev-vdW-DF2, RPBE, 4 runs (1 to 67 atoms): 37 to 478 s each on 16 vCPUs (AMD EPYC, AMD EPYC 9755).", "HSE06+rVV10 single point in our DFT code, started from r²SCAN+rVV10's, with searches for lower electronic states, 2 runs (66 to 67 atoms): 28 to 32 s each on one H200.", "HSE06+rVV10 single point in our DFT code, started from r²SCAN+rVV10's, with searches for lower electronic states (1 atoms): 12 s on one H100.", "r²SCAN+rVV10 relaxation of the solid metal in our DFT code (1 atoms): 8 s on 8 vCPUs (AMD EPYC)."]}